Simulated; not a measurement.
{"formula": "RbPd2F5", "space_group": "Imma", "property": "surface energy and band edges", "of": {"face": "(1 1 0)", "termination": "half a plane of RbF, with F at 0.27 Å beneath it as cut"}, "method": {"name": "r²SCAN on a slab, with HSE06 for the band edges that are marked so", "program": "dft"}, "notes": ["The cut leaves half of one plane on each side, and a face that ends in a whole plane can have very different values.", "The cut breaks 15.1 Rb–F (2.90 to 3.16 Å) and 5.6 Pd–F (2.16 to 2.17 Å) bonds per nm², for the two new faces together.", "The slab is bare and stoichiometric. A learned potential (PET-OMat) chose its cut and starting positions, from which r²SCAN relaxed it, with its middle held.", "The remaining notes are on the crystal's structure and ground state.", "r²SCAN can choose the wrong magnetic order, or give one to a crystal that really has none."], "caution": "Some of these results are doubtful; see the notes after them.", "values": {"surface_energy_J_per_m2": null, "ionisation_energy_eV": null, "electron_affinity_eV": null}, "structure": {"cell": {"a": 6.306, "b": 7.747, "c": 10.636}, "sites": [["Rb", "4e", 0, 0.25, 0.6007], ["Pd", "4a", 0, 0, 0], ["Pd", "4c", 0.25, 0.25, 0.25], ["F", "4e", 0, 0.25, 0.9098], ["F", "16j", 0.2341, 0.0705, 0.381]], "relaxed_in": "r²SCAN", "starting_structure": "a calculated one from the Materials Project", "slab": {"atoms": 160, "thickness_A": 24.5, "surface_cell": {"a": 9.99, "b": 10.64, "gamma": 90.0}}}, "ground_state": {"method": "r²SCAN", "program": "dft", "energy_above_hull_meV_per_atom": 4, "magnetic_order": "antiferromagnetic"}, "notes_on_the_results": {"notes": ["The slab, or the cell that it's set against, may not have kept the crystal's state of spins and orbitals, since the slab has under a quarter of that cell's gap. So its figures are unreliable, and none is given as a value.", "The remaining notes are on the crystal's structure and ground state.", "Without a U, the gap in r²SCAN of a compound with moments on an open d shell can be several times too narrow."], "on_the_method": {"known_error": "None applies, since it gives no value."}}, "run_times": {"this_property": ["The learned potential PET-OMat, first guess at the structure, which DFT may not use (16 atoms): 7 s on 4 vCPUs (Intel Xeon).", "The learned potential PET-OMat, screening and relaxations of candidate slabs, 3 runs (at most 96 atoms): from 88 s (1 face) to 7.7 min (12 faces) on 16 vCPUs (AMD EPYC), summing to 12 min.", "r²SCAN single point, 24 runs (spin-polarised): from 14 s (16 atoms, 112 k-points) to 42 min (96 atoms, 40 k-points, cell with vacuum) on 16 vCPUs, summing to 3.8 h.", "r²SCAN single point (160 atoms, 36 k-points, spin-polarised, cell with vacuum): 30 min on 32 vCPUs (Intel Xeon).", "r²SCAN relaxation in a fixed cell, 9 runs (spin-polarised, cell with vacuum): from 2.2 min (32 atoms, 16 k-points, 5 steps) to 20 min (96 atoms, 15 k-points, 6 steps) on 16 vCPUs, summing to 82 min.", "r²SCAN relaxation in a fixed cell (160 atoms, 16 k-points, spin-polarised, cell with vacuum, 7 steps): 27 min on 32 vCPUs (Intel Xeon).", "r²SCAN single point with band energies, 3 runs (spin-polarised): from 14 s (16 atoms, 75 k-points, bands at 1 k-point) to 9.2 min (80 atoms, 16 k-points, bands at 20 k-points, cell with vacuum) on 16 vCPUs (Intel Xeon), summing to 18 min.", "r²SCAN single point with band energies (16 atoms, 36 k-points, bands at 1 k-point, spin-polarised): 15 s on 4 vCPUs (Intel Xeon).", "r²SCAN single point with band energies (160 atoms, 36 k-points, bands at 14 k-points, spin-polarised, cell with vacuum): 38 min on 32 vCPUs (Intel Xeon).", "HSE06 single point with band energies (16 atoms, 36 k-points, bands at 2 k-points, spin-polarised): 54 s on 16 vCPUs (AMD EPYC).", "HSE06 single point, 3 runs (spin-polarised, cell with vacuum): from 3.6 min (32 atoms, 9 k-points) to 26 min (64 atoms, 6 k-points) on 16 vCPUs, summing to 39 min.", "HSE06 single point (96 atoms, 6 k-points, spin-polarised, cell with vacuum): 20 min on 32 vCPUs (Intel Xeon).", "Together these used 162 vCPU-hours.", "These runs were for 5 cuts of its faces together."]}}